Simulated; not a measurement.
{"formula": "FrTlTe2", "space_group": "I4/mcm", "property": "spin–orbit splittings at the band edges", "method": {"name": "r²SCAN with spin–orbit coupling", "program": "dft", "known_error": "In our tests on 11 semiconductors with no atom heavier than tellurium, r²SCAN's split-off energies were typically 5% under the measured ones (in Carrier and Wei, arXiv:cond-mat/0403409), while its gaps are usually too narrow, and its spin splittings have had only one test against measurement (Sakano et al., arXiv:1205.3005)."}, "notes": ["The bands, and so the gap, were made self-consistent with spin–orbit coupling, with no atom moved.", "The crystal has an inversion, which with time reversal keeps every level twofold, so no band's spins are split.", "Coordinates of k are in the reciprocal axes of the conventional cell.", "The remaining notes are on the crystal's structure and ground state.", "Nearly all the compounds of Fr from which the hull is built are copies of like elements' compounds, so a missing competing phase is likelier than usual.", "With spin–orbit coupling a gap in r²SCAN+rVV10 is usually too narrow, so it needn't be nearer the real one than the gap without."], "caution": "Some of these results are doubtful; see the notes after them.", "values": {"r²SCAN_gap_without_the_coupling_eV": 0.51, "r²SCAN_gap_with_the_coupling_eV": 0.22, "valence_top_at": "Γ", "conduction_bottom_at": "zone-boundary point k = (1, 0, 0)", "valence_spin_splitting_meV": 0, "valence_spin_splitting_coefficient_α_eV_Å": 0, "conduction_spin_splitting_meV": 0, "conduction_spin_splitting_coefficient_α_eV_Å": 0}, "structure": {"cell": {"a": 9.221, "c": 7.72}, "sites": [["Fr", "4a", 0, 0, 0.25], ["Tl", "4b", 0, 0.5, 0.25], ["Te", "8h", 0.1661, 0.6661, 0]], "relaxed_in": "r²SCAN+rVV10", "starting_structure": "a guess, made by putting other elements into a structure that a learned potential had relaxed, and scaling its cell"}, "ground_state": {"method": "r²SCAN+rVV10", "program": "dft", "energy_above_hull_meV_per_atom": 19, "magnetic_order": "none"}, "notes_on_the_results": {"notes": ["In so narrow a gap the coupling may have inverted the bands, which this calculation doesn't check.", "Without the coupling, the valence edge at Γ has three levels within 540 meV. With it, the second pair of levels there lies 316 meV lower than the first, and the third 958 meV lower. The closest fit to one threefold level has a split-off energy of 642 meV. That doesn't count as a value, since levels so far apart may be unrelated, and fit by chance.", "Without the coupling, the conduction edge isn't a threefold level that lies clear of the other bands, so it gets no split-off energy.", "The remaining notes are on the crystal's structure and ground state.", "In r²SCAN+rVV10, a gap as narrow as this crystal's is often half the real one, or less."]}, "run_times": {"this_property": ["r²SCAN single point, 2 runs (8 atoms): 9 s (3×3×3 k-mesh) and 17 s (5×5×5 k-mesh) on 4 vCPUs (Intel Xeon).", "r²SCAN single point with band energies, 2 runs (8 atoms, 4×4×4 k-mesh): 20 s (bands at 15 k-points) and 40 s (bands at 61 k-points) on 4 vCPUs (Intel Xeon).", "r²SCAN+SOC single point with band energies (8 atoms, 45 k-points, with a search for the band edges over many further k-points): 56 s on 16 vCPUs (AMD EPYC).", "Together these used 21 vCPU-minutes."]}}